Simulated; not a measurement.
{"formula": "Mo5Ge3", "space_group": "P6_3/mcm", "property": "relaxed structure and ground state", "method": {"name": "OFR2", "program": "VASP 6.6.1", "in_general": "The crystal is relaxed with density functional theory in VASP, a plane-wave PAW code, using OFR2, a meta-GGA functional that takes the density's Laplacian in place of the orbitals' kinetic energy, with spin. DFT starts from a learned potential's guess (PET-MAD or PET-OMat) where that lies near the starting structure, and from the starting structure too where the guess goes far. A few collinear magnetic orders are tried wherever a moment survives, and the relaxation keeps the starting symmetry unless such an order lowers it. All this is at 0 K, for perfectly ordered crystals, without zero-point energy, spin–orbit coupling, a Hubbard U or long-range dispersion forces. VASP gives the energies, forces and stresses, and our own optimiser moves the atoms and the cell, with the stress corrected for the finite cutoff. In our tests 14 of 17 magnets with up to four atoms gave a result, for 4 to 38 core-hours each, and most larger ones hadn't after three hours on 16 CPUs. Its stress missed its energy's slope by enough to move the volumes of elemental H, Mn and Fe by 4 to 5%, and its forces on Zr were noisy by up to 0.08 eV/Å. Two elements that it doesn't take here converged in it to energies that seem too low by over 0.1 eV per atom, and a compound could do the same.", "caveats": ["In our tests this functional took one or more elements, which it isn't run on, to energies that seem too low by over 0.1 eV per atom. A compound could do the same."]}, "values": {"volume_Å3_per_atom": 15.03, "density_g_per_cm3": 9.64, "formation_energy_eV_per_atom": -0.003, "band_gap_eV": 0.0, "magnetic_order": "none"}, "structure": {"cell": {"a": 7.384, "c": 5.092}, "sites": [["Mo", "4d", "1/3", "2/3", 0], ["Mo", "6g", 0.2315, 0, 0.25], ["Ge", "6g", 0.6057, 0, 0.25]], "relaxed_in": "OFR2", "starting_structure": "a calculated one from the Materials Project", "before_relaxation": {"space_group": "P6_3/mcm", "cell": {"a": 7.478, "c": 5.129}, "sites": [["Mo", "4d", "1/3", "2/3", 0], ["Mo", "6g", 0.2328, 0, 0.25], ["Ge", "6g", 0.6074, 0, 0.25]]}}, "notes_on_the_results": {"notes": ["Relaxed Mo₅Ge₃: space group P6_3/mcm, 16 atoms in the primitive cell, 15.03 Å³ per atom, 9.64 g/cm³", "Neighbours: Mo1 has 8 Mo (2 at 2.55 and 6 at 3.18 Å) and 6 Ge at 2.60 Å. Mo2 has 5 Ge (2 at 2.53, 1 at 2.76 and 2 at 2.82 Å) and 10 Mo (2 at 2.96, 4 at 3.07 and 4 at 3.18 Å). Ge has 9 Mo at 2.53 to 2.82 Å and 2 Ge at 2.99 Å.", "Formation energy: −0.003 eV per atom, from bcc Mo (space group Im-3m) and Ge (space group Fd-3m).", "Magnetism: no moments. No lower state came from starting with parallel or opposed spins.", "Band gap (OFR2): none, so it is a metal. The density of states at the Fermi level, averaged over about 0.1 eV, is 0.85 per eV per atom."]}, "run_times": {"this_calculation": ["The learned potential PET-MAD, first guess at the structure, which DFT may not use (16 atoms): 16 s on 4 vCPUs (Intel Xeon).", "VASP, OFR2 single point, 2 runs (16 atoms, light settings): 6.6 min (175 k-points) and 12 min (36 k-points, spin-polarised) on 4 vCPUs (Intel Xeon).", "VASP, OFR2 single point, 7 runs (16 atoms): from 2.8 min to 13 min (both of those: 175 k-points, spin-polarised, light settings) on 16 vCPUs, summing to 43 min.", "The learned potential PET-OMat, finite-difference Hessian to precondition DFT's relaxation, 2 runs (16 atoms): 8 to 15 s each on 4 vCPUs.", "VASP, OFR2 relaxation, 2 runs (16 atoms, 3 steps): 7.6 min (96 k-points) and 9.7 min (288 k-points) on 16 vCPUs.", "VASP, OFR2 single point with band energies (16 atoms, 216 k-points, bands at 72 k-points): 8.2 min on 16 vCPUs (AMD EPYC).", "Together these used 20 vCPU-hours."]}}